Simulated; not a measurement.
{"formula": "Y2O2S", "space_group": "P-3m1", "property": "shifts of the vibrations at Γ with pressure", "method": {"name": "harmonic modes at Γ, from force constants by perturbation theory in r²SCAN, in cells with 2% less and more volume, with the shape and atoms relaxed", "program": "The DFT code, with our own scripts for the modes and their slopes", "known_error": "In our tests on 14 insulators without moments, half of 62 measured slopes, all under 10 cm⁻¹ per GPa, were met within 0.4, and nine in ten within 1.1."}, "notes": ["A Grüneisen parameter is −d ln ν/d ln V, and a slope is that times the frequency over the bulk modulus, both at zero pressure and 0 K.", "In our tests, two codes' Grüneisen parameters differed by up to 0.15 for lines above 170 cm⁻¹, and mostly by up to 0.4 for those from 90 to 150, and none under 90 was compared. For a line near 90 cm⁻¹ that pressure softens fast, they were −5.9 and −4.4.", "Polar modes are taken at their transverse frequencies.", "The remaining notes are on the crystal's structure and ground state.", "The gap in r²SCAN is typically 20 to 30% too narrow, by our tests."], "structure": {"cell": {"a": 3.792, "c": 6.6}, "sites": [["Y", "2d", "1/3", "2/3", 0.2831], ["O", "2d", "1/3", "2/3", 0.6292], ["S", "1a", 0, 0, 0]], "relaxed_in": "r²SCAN", "starting_structure": "a calculated one from the Materials Project"}, "values": {"highest_mode_slope_cm-1_per_GPa": 3.0, "highest_mode_gruneisen_parameter": 0.8, "least_gruneisen_parameter_of_modes_from_50_cm-1": 0.76, "modes": [{"frequency_cm-1": 141, "symmetry": "Eg", "allowed_in": "Raman", "gruneisen_parameter": 1.3, "slope_cm-1_per_GPa": 1.4, "kinetic_energy_and_motion": "Y 96%"}, {"frequency_cm-1": 209, "symmetry": "Eu", "allowed_in": "infrared", "gruneisen_parameter": 2.52, "slope_cm-1_per_GPa": 4.2, "kinetic_energy_and_motion": "S 86%"}, {"frequency_cm-1": 255, "symmetry": "A1g", "allowed_in": "Raman", "gruneisen_parameter": 1.14, "slope_cm-1_per_GPa": 2.3, "kinetic_energy_and_motion": "Y 97%"}, {"frequency_cm-1": 256, "symmetry": "A2u", "allowed_in": "infrared", "gruneisen_parameter": 2.63, "slope_cm-1_per_GPa": 5.3, "kinetic_energy_and_motion": "S 70%, Y 22%"}, {"frequency_cm-1": 374, "symmetry": "Eu", "allowed_in": "infrared", "gruneisen_parameter": 1.87, "slope_cm-1_per_GPa": 5.5, "kinetic_energy_and_motion": "O 87%; stretches Y–O"}, {"frequency_cm-1": 437, "symmetry": "Eg", "allowed_in": "Raman", "gruneisen_parameter": 1.53, "slope_cm-1_per_GPa": 5.3, "kinetic_energy_and_motion": "O 96%; stretches Y–O"}, {"frequency_cm-1": 443, "symmetry": "A2u", "allowed_in": "infrared", "gruneisen_parameter": 0.76, "slope_cm-1_per_GPa": 2.6, "kinetic_energy_and_motion": "O 79%, S 17%; stretches Y–O"}, {"frequency_cm-1": 470, "symmetry": "A1g", "allowed_in": "Raman", "gruneisen_parameter": 0.8, "slope_cm-1_per_GPa": 3.0, "kinetic_energy_and_motion": "O 97%; stretches Y–O"}], "bulk_modulus_GPa": 127, "percent_change_of_axes_for_1_percent_of_volume": {"a": 0.32, "c": 0.35}}, "ground_state": {"method": "r²SCAN", "program": "dft", "energy_above_hull_meV_per_atom": 0, "magnetic_order": "none"}, "notes_on_the_results": {"notes": ["A separate calculation of its harmonic spectrum, by frozen waves, found no imaginary mode at its own wavevectors."]}, "run_times": {"this_property": ["r²SCAN relaxation in a fixed cell, 5 runs (5 atoms, 576 k-points): from 8 s (4 steps) to 14 s (3 steps) on 4 vCPUs (AMD EPYC), summing to 49 s.", "r²SCAN DFPT Γ-point phonons with their ground state, 3 runs (5 atoms, 144 k-points): 15 to 16 s each on 4 vCPUs (Intel Xeon), summing to 47 s.", "Together these used 6.4 vCPU-minutes."]}}